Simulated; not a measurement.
{"material": "YScO₃/SrHf₀.₅Ti₀.₅O₃ on SrTiO₃(001)", "family": "junctions of perovskite oxides", "design": {"substrate": "SrTiO3", "face": "001", "first": "YScO3", "second": "SrHf0.5Ti0.5O3"}, "junction": "YScO₃/SrHf₀.₅Ti₀.₅O₃ on SrTiO₃(001)", "structure": "perovskite", "substrate": "SrTiO₃", "face": "(001)", "method": {"program": "dft", "version": "0.2.0 for most permittivities and relaxations of superlattices", "settings": "PAW at 520 eV. Each layer is relaxed in r²SCAN as a strained bulk crystal. Its band edges are those of a dielectric-dependent hybrid, which is PBE0 with its share of exact exchange set once to the inverse of the layer's electronic permittivity in r²SCAN. r²SCAN adds the shifts from a finer k-mesh and from spin–orbit coupling. The potentials at the atoms of an r²SCAN superlattice line up the two layers, whose middles are held while the interfaces relax, and the barriers are the mean of its two interfaces'."}, "check_against_measurements": {"summary": "The barrier for holes was compared with five measured junctions (Schafranek et al., 2011; Treske et al., 2015; Baniecki et al., 2017; Kim et al., 2019; Hoffmann et al., 2026), which are too few for a verdict. Two of the five are photoemission values that their authors think 0.3 and 0.4 eV too small, and two more junctions were left out since laboratories disagree. Its mean error was 0.58 eV in a value, more than the measured values' mean size of 0.34 eV, and 0.43 eV in a change between two junctions, which beats predicting no change (0.73 eV) only through one of the five. Two barriers calculated as 1.1 eV were measured as 0.16 and 0.30 eV, and one calculated as −0.54 eV as 0.15 eV. HSE06, which hadn't been chosen beforehand, did better on the same five, with 0.37 eV in a value and 0.16 eV in a change. The barrier for electrons did worse than predicting no change, with a mean error of 1.2 eV on six junctions, whose values were derived from valence offsets and gaps, or from tunnelling fits that their authors call underestimates (Kim et al., 2017 and 2019; Cho et al., 2021). Alloys and the gaps are unchecked.", "properties": {"barrier for holes": {"bar": "missed, with too few cases, an error in a change of 0.43 eV, against a bar of 0.35 and 0.73 for predicting no change, and an error in a value of 0.58 eV, against a bar of 0.17", "least_change_taken_as_resolved": "0.75 eV"}}, "failed": {"barrier for electrons": "an error in a change of 0.83 eV, against a bar of 0.13 and 0.27 for predicting no change"}}, "warnings": "An alloy is one small ordered cell, the interfaces are undoped, and the atoms don't vibrate. Whether a layer could be grown, or would relax its strain, separate or take another structure, is untested. Each bulk layer keeps a centre of inversion, so a ferroelectric is calculated unpolarised. The superlattice's free planes can polarise. In five junctions with a titanate, barring their moves in the plane changed the r²SCAN line-up by up to 0.05 eV. Relaxed in the DFT code's r²SCAN, eleven alloys' lattice constants lay from 0.1% below to 0.8% above the interpolated ones, so an alloy's strains can be out by that much. Two B cations in equal amounts are in rock-salt order, whose gap may be far from a random alloy's. The layers share an AO plane at one interface and a BO₂ plane at the other, and the barriers are the mean of the two. Those planes leave no charge even where the cations' valences differ, so any electron gas is left out.", "definitions": "The barrier for electrons is the second layer's conduction edge less the first's, and that for holes is the first's valence edge less the second's. Of the four methods, the last is the result, and the only one that the check against measurements speaks of. The substrate only sets the lattice in the plane. Strain is positive under tension, against a lattice that in an alloy is interpolated linearly between calculated ones.", "barriers_from_the_first_layer_into_the_second_eV": {"r²SCAN": {"electrons": -2.27, "holes": 0.581}, "HSE06": {"electrons": -2.401, "holes": 0.566}, "dielectric-dependent hybrid": {"electrons": -2.465, "holes": 0.454}, "that hybrid with spin–orbit coupling": {"electrons": -2.491, "holes": 0.463}}, "calculated_alignment": "staggered (type II)", "layers": [{"material": "YScO₃", "is_an_ordered_model_of_an_alloy": false, "strains_along_the_cell_vectors_in_the_plane_percent": [-0.9, -0.9], "principal_strains_in_the_plane_percent": [-0.9, -0.9], "strain_along_the_growth_percent": 1.2, "mean_bonds_A": {"Sc–O": 2.094}, "mean_B_O_B_angles_degrees": {"in the plane": 141.0, "across the plane": 137.8}, "electronic_permittivity_r2scan": 4.34, "share_of_exact_exchange": 0.23, "orbitals_of_the_edges_r2scan": {"valence": {"O 2p": 0.965, "Y 4p": 0.006, "Y 4d": 0.026}, "conduction": {"O 2p": 0.058, "Sc 3d": 0.841, "Y 4d": 0.101}}, "gap_eV": {"r²SCAN": 5.015, "HSE06": 6.294, "dielectric-dependent hybrid": 6.843, "that hybrid with spin–orbit coupling": 6.835}, "structure_before_relaxing_A": {"symbols": ["O", "O", "O", "O", "O", "O", "O", "O", "O", "O", "O", "O", "Sc", "Sc", "Sc", "Sc", "Y", "Y", "Y", "Y"], "cell": [[5.524, 0.0, 0.0], [0.0, 5.524, 0.0], [0.0, 0.0, 7.925734]], "positions": [[1.2429, 1.5191, -0.198139], [4.0049, 1.2429, 0.198139], [1.5191, 4.2811, -0.198139], [4.2811, 4.0049, 0.198139], [0.276206, 0.0, 1.981434], [2.485794, 2.762, 1.981434], [1.2429, 1.5191, 4.161006], [4.0049, 1.2429, 3.764728], [1.5191, 4.2811, 4.161006], [4.2811, 4.0049, 3.764728], [-0.276206, 0.0, 5.944301], [3.038206, 2.762, 5.944301], [0.0, 0.0, 0.0], [2.762, 2.762, 0.0], [0.0, 0.0, 3.962867], [2.762, 2.762, 3.962867], [2.762, 0.0, 1.981434], [0.0, 2.762, 1.981434], [2.762, 0.0, 5.944301], [0.0, 2.762, 5.944301]]}, "structure_after_relaxing_A": {"symbols": ["O", "O", "O", "O", "O", "O", "O", "O", "O", "O", "O", "O", "Sc", "Sc", "Sc", "Sc", "Y", "Y", "Y", "Y"], "cell": [[5.524, 0.0, 0.0], [0.0, 5.524, 0.0], [0.0, 0.0, 7.977825]], "positions": [[1.083969, 1.679674, 7.428888], [3.845969, 1.082326, 0.548937], [1.678031, 4.441674, 7.428888], [4.440031, 3.844326, 0.548937], [0.709903, 0.29932, 1.994456], [2.052097, 3.06132, 1.994456], [1.083969, 1.679674, 4.537849], [3.845969, 1.082326, 3.439976], [1.678031, 4.441674, 4.537849], [4.440031, 3.844326, 3.439976], [4.814097, -0.29932, 5.983369], [3.471903, 2.46268, 5.983369], [-0.0, 0.0, 0.0], [2.762, 2.762, 0.0], [0.0, -0.0, 3.988913], [2.762, 2.762, 3.988913], [2.865009, -0.308366, 1.994456], [-0.103009, 2.453634, 1.994456], [2.658991, 0.308366, 5.983369], [0.103009, 3.070366, 5.983369]]}}, {"material": "SrHf₀.₅Ti₀.₅O₃", "is_an_ordered_model_of_an_alloy": true, "strains_along_the_cell_vectors_in_the_plane_percent": [-2.26, -2.26], "principal_strains_in_the_plane_percent": [-2.26, -2.26], "strain_along_the_growth_percent": 2.23, "mean_bonds_A": {"Hf–O": 2.059, "Ti–O": 1.955}, "mean_B_O_B_angles_degrees": {"in the plane": 158.2, "across the plane": 179.8}, "electronic_permittivity_r2scan": 4.76, "share_of_exact_exchange": 0.21, "orbitals_of_the_edges_r2scan": {"valence": {"O 2p": 0.994}, "conduction": {"O 2p": 0.043, "Hf 5d": 0.229, "Ti 3d": 0.727}}, "gap_eV": {"r²SCAN": 3.325, "HSE06": 4.459, "dielectric-dependent hybrid": 4.833, "that hybrid with spin–orbit coupling": 4.808}, "structure_before_relaxing_A": {"symbols": ["O", "O", "O", "O", "O", "O", "O", "O", "O", "O", "O", "O", "Hf", "Ti", "Ti", "Hf", "Sr", "Sr", "Sr", "Sr"], "cell": [[5.524, 0.0, 0.0], [0.0, 5.524, 0.0], [0.0, 0.0, 8.103617]], "positions": [[1.2429, 1.5191, -0.202594], [4.0049, 1.2429, 0.202594], [1.5191, 4.2811, -0.202594], [4.2811, 4.0049, 0.202594], [0.276195, 0.0, 2.025904], [2.485805, 2.762, 2.025904], [1.5191, 1.2429, 4.254402], [4.2811, 1.5191, 3.849215], [1.2429, 4.0049, 4.254402], [4.0049, 4.2811, 3.849215], [-0.276195, 0.0, 6.077713], [3.038195, 2.762, 6.077713], [0.0, 0.0, 0.0], [2.762, 2.762, 0.0], [0.0, 0.0, 4.051808], [2.762, 2.762, 4.051808], [2.762, 0.0, 2.025904], [0.0, 2.762, 2.025904], [2.762, 0.0, 6.077713], [0.0, 2.762, 6.077713]]}, "structure_after_relaxing_A": {"symbols": ["O", "O", "O", "O", "O", "O", "O", "O", "O", "O", "O", "O", "Hf", "Ti", "Ti", "Hf", "Sr", "Sr", "Sr", "Sr"], "cell": [[5.524, 0.0, 0.0], [0.0, 5.524, 0.0], [0.000555, 0.000209, 8.171319]], "positions": [[1.155874, 1.687784, 8.16817], [3.836402, 1.155307, 0.002528], [1.688153, 4.368902, 8.168791], [4.36868, 3.836425, 0.003149], [0.004418, 0.000261, 2.085526], [2.757859, 2.761844, 2.000134], [1.606958, 1.074529, 4.088809], [4.449876, 1.606798, 4.083132], [1.074679, 3.917411, 4.088187], [3.917597, 4.449679, 4.08251], [5.520136, -5.2e-05, 6.085793], [2.766696, 2.762365, 6.171186], [-0.0, 0.0, -0.0], [2.762, 2.762, -0.0], [0.000277, 0.000104, 4.08566], [2.762277, 2.762104, 4.08566], [2.761443, 8.3e-05, 2.042822], [0.000834, 2.762021, 2.042838], [2.763112, 0.000126, 6.128497], [-0.00028, 2.762187, 6.128481]]}}], "superlattice": {"thicknesses_A": {"SrHf₀.₅Ti₀.₅O₃": 22.5, "YScO₃": 25.9}, "atoms_held": [1, 3, 6, 8, 11, 14, 17, 20, 23, 26, 29, 31, 34, 36, 39, 42, 45, 48, 51, 53, 56, 59, 63, 66, 70, 73, 76, 79, 82, 85, 89, 92, 95, 98, 102, 105, 108, 111, 115, 118], "structure_before_relaxing_A": {"symbols": ["O", "O", "O", "O", "O", "O", "O", "O", "O", "O", "O", "O", "O", "O", "O", "O", "O", "O", "O", "O", "O", "O", "O", "O", "O", "O", "O", "O", "O", "O", "O", "O", "O", "Hf", "Hf", "Hf", "Ti", "Ti", "Ti", "Ti", "Ti", "Hf", "Hf", "Hf", "Sr", "Sr", "Sr", "Sr", "Sr", "Sr", "Sr", "Sr", "Sr", "Sr", "Sr", "O", "O", "O", "O", "O", "O", "O", "O", "O", "O", "O", "O", "O", "O", "O", "O", "O", "O", "O", "O", "O", "O", "O", "O", "O", "O", "O", "O", "O", "O", "O", "O", "O", "O", "O", "O", "O", "O", "O", "Sc", "Sc", "Sc", "Sc", "Sc", "Sc", "Sc", "Sc", "Sc", "Sc", "Sc", "Sc", "Sc", "Y", "Y", "Y", "Y", "Y", "Y", "Y", "Y", "Y", "Y", "Y", "Y", "Y"], "cell": [[5.524, 0.0, 0.0], [0.0, 5.524, 0.0], [0.001526, 0.000575, 48.399058]], "positions": [[1.156845, 1.68815, 48.395909], [1.155874, 1.687784, 8.16817], [1.156429, 1.687993, 16.339489], [3.836957, 1.155516, 8.173847], [3.837512, 1.155725, 16.345166], [1.689124, 4.369268, 48.39653], [1.688153, 4.368902, 8.168791], [1.688708, 4.369111, 16.34011], [4.369235, 3.836634, 8.174468], [4.36979, 3.836843, 16.345787], [0.004418, 0.000261, 2.085526], [0.004973, 0.00047, 10.256845], [0.005528, 0.000679, 18.428164], [2.757859, 2.761844, 2.000134], [2.758414, 2.762053, 10.171453], [2.758969, 2.762262, 18.342772], [1.606958, 1.074529, 4.088809], [1.607513, 1.074738, 12.260128], [1.608068, 1.074947, 20.431447], [4.449876, 1.606798, 4.083132], [4.450431, 1.607007, 12.254451], [4.450986, 1.607216, 20.42577], [1.074679, 3.917411, 4.088187], [1.075234, 3.91762, 12.259506], [1.075789, 3.917829, 20.430825], [3.917597, 4.449679, 4.08251], [3.918152, 4.449888, 12.253829], [3.918707, 4.450097, 20.425148], [5.520136, 5.523948, 6.085793], [5.520691, 5.524157, 14.257112], [2.766696, 2.762365, 6.171186], [2.767251, 2.762574, 14.342505], [2.767806, 2.762783, 22.513824], [0.0, 0.0, -0.0], [0.000555, 0.000209, 8.171319], [0.00111, 0.000418, 16.342638], [2.762555, 2.762209, 8.171319], [2.76311, 2.762418, 16.342638], [0.000277, 0.000104, 4.08566], [0.000832, 0.000313, 12.256979], [0.001387, 0.000522, 20.428298], [2.762277, 2.762104, 4.08566], [2.762832, 2.762313, 12.256979], [2.763387, 2.762522, 20.428298], [2.761443, 8.3e-05, 2.042822], [2.761998, 0.000292, 10.214141], [2.762553, 0.000501, 18.38546], [0.000834, 2.762021, 2.042838], [0.001389, 2.76223, 10.214157], [0.001944, 2.762439, 18.385476], [2.763112, 0.000126, 6.128497], [2.763667, 0.000335, 14.299816], [5.52372, 2.762187, 6.128481], [5.524275, 2.762396, 14.2998], [0.00083, 2.762605, 22.471119], [1.085495, 1.680249, 23.916646], [1.085495, 1.680249, 31.894471], [1.085495, 1.680249, 39.872296], [3.847495, 1.082901, 25.01452], [3.847495, 1.082901, 32.992345], [3.847495, 1.082901, 40.97017], [3.845969, 1.082326, 0.548937], [1.679557, 4.442249, 23.916646], [1.679557, 4.442249, 31.894471], [1.679557, 4.442249, 39.872296], [4.441557, 3.844901, 25.01452], [4.441557, 3.844901, 32.992345], [4.441557, 3.844901, 40.97017], [4.440031, 3.844326, 0.548937], [0.711429, 0.299895, 26.460039], [0.711429, 0.299895, 34.437864], [0.711429, 0.299895, 42.415689], [2.053623, 3.061895, 26.460039], [2.053623, 3.061895, 34.437864], [2.053623, 3.061895, 42.415689], [1.085495, 1.680249, 29.003432], [1.085495, 1.680249, 36.981257], [1.085495, 1.680249, 44.959082], [3.847495, 1.082901, 27.905559], [3.847495, 1.082901, 35.883384], [3.847495, 1.082901, 43.861209], [1.679557, 4.442249, 29.003432], [1.679557, 4.442249, 36.981257], [1.679557, 4.442249, 44.959082], [4.441557, 3.844901, 27.905559], [4.441557, 3.844901, 35.883384], [4.441557, 3.844901, 43.861209], [4.815623, 5.225255, 22.471127], [4.815623, 5.225255, 30.448952], [4.815623, 5.225255, 38.426777], [4.815623, 5.225255, 46.404602], [3.473429, 2.463255, 30.448952], [3.473429, 2.463255, 38.426777], [3.473429, 2.463255, 46.404602], [0.001526, 0.000575, 24.465583], [0.001526, 0.000575, 32.443408], [0.001526, 0.000575, 40.421233], [2.763526, 2.762575, 24.465583], [2.763526, 2.762575, 32.443408], [2.763526, 2.762575, 40.421233], [2.762, 2.762, -0.0], [0.001526, 0.000575, 28.454496], [0.001526, 0.000575, 36.432321], [0.001526, 0.000575, 44.410146], [2.763526, 2.762575, 28.454496], [2.763526, 2.762575, 36.432321], [2.763526, 2.762575, 44.410146], [2.866535, 5.216209, 26.460039], [2.866535, 5.216209, 34.437864], [2.866535, 5.216209, 42.415689], [5.422517, 2.454209, 26.460039], [5.422517, 2.454209, 34.437864], [5.422517, 2.454209, 42.415689], [2.660517, 0.308941, 22.471127], [2.660517, 0.308941, 30.448952], [2.660517, 0.308941, 38.426777], [2.660517, 0.308941, 46.404602], [0.104535, 3.070941, 30.448952], [0.104535, 3.070941, 38.426777], [0.104535, 3.070941, 46.404602]]}, "structure_after_relaxing_A": {"symbols": ["O", "O", "O", "O", "O", "O", "O", "O", "O", "O", "O", "O", "O", "O", "O", "O", "O", "O", "O", "O", "O", "O", "O", "O", "O", "O", "O", "O", "O", "O", "O", "O", "O", "Hf", "Hf", "Hf", "Ti", "Ti", "Ti", "Ti", "Ti", "Hf", "Hf", "Hf", "Sr", "Sr", "Sr", "Sr", "Sr", "Sr", "Sr", "Sr", "Sr", "Sr", "Sr", "O", "O", "O", "O", "O", "O", "O", "O", "O", "O", "O", "O", "O", "O", "O", "O", "O", "O", "O", "O", "O", "O", "O", "O", "O", "O", "O", "O", "O", "O", "O", "O", "O", "O", "O", "O", "O", "O", "O", "Sc", "Sc", "Sc", "Sc", "Sc", "Sc", "Sc", "Sc", "Sc", "Sc", "Sc", "Sc", "Sc", "Y", "Y", "Y", "Y", "Y", "Y", "Y", "Y", "Y", "Y", "Y", "Y", "Y"], "cell": [[5.524, 0.0, 0.0], [0.0, 5.524, 0.0], [0.001526, 0.000575, 48.399058]], "positions": [[1.092281, 1.625673, 47.877733], [1.155874, 1.687784, 8.16817], [1.149325, 1.689596, 16.321488], [3.836957, 1.155516, 8.173847], [3.839018, 1.171671, 16.373398], [1.645946, 4.41437, 47.878883], [1.688153, 4.368902, 8.168791], [1.682978, 4.374953, 16.316757], [4.369235, 3.836634, 8.174468], [4.350108, 3.849809, 16.349557], [0.176828, 0.035567, 2.067286], [0.004973, 0.00047, 10.256845], [0.050961, -0.045495, 18.433559], [2.562658, 2.807515, 2.046284], [2.758414, 2.762053, 10.171453], [2.668732, 2.767007, 18.343922], [1.590882, 1.078648, 4.180875], [1.607513, 1.074738, 12.260128], [1.610362, 1.028119, 20.632438], [4.410138, 1.559607, 4.050135], [4.450431, 1.607007, 12.254451], [4.441011, 1.621636, 20.231268], [1.080924, 3.928346, 4.182006], [1.075234, 3.91762, 12.259506], [1.018396, 3.904316, 20.485761], [3.956856, 4.406208, 4.044865], [3.918152, 4.449888, 12.253829], [3.781737, 4.521202, 20.473153], [5.473905, 5.534017, 6.094269], [5.520691, 5.524157, 14.257112], [2.796767, 2.771571, 6.189004], [2.767251, 2.762574, 14.342505], [3.03039, 2.48651, 22.431792], [-0.083555, 0.007622, -0.027691], [0.000555, 0.000209, 8.171319], [-0.005759, 0.004741, 16.349324], [2.762555, 2.762209, 8.171319], [2.745843, 2.772107, 16.333305], [0.01656, -0.011685, 4.104585], [0.000832, 0.000313, 12.256979], [-0.040726, 0.033499, 20.471428], [2.752062, 2.751815, 4.092703], [2.762832, 2.762313, 12.256979], [2.739622, 2.792387, 20.424434], [2.729729, -0.038524, 2.129549], [2.761998, 0.000292, 10.214141], [2.739441, 0.031867, 18.397113], [0.022727, 2.730901, 2.132348], [0.001389, 2.76223, 10.214157], [-0.002627, 2.793121, 18.339881], [2.776985, -0.019, 6.142611], [2.763667, 0.000335, 14.299816], [5.51023, 2.743431, 6.143694], [5.524275, 2.762396, 14.2998], [-0.027147, 2.851184, 22.482311], [0.988285, 1.780931, 24.288043], [1.085495, 1.680249, 31.894471], [1.085633, 1.680312, 39.865489], [3.841427, 1.043778, 24.814571], [3.847495, 1.082901, 32.992345], [3.852169, 1.086915, 40.954306], [3.686711, 0.925554, 0.168684], [1.846164, 4.559918, 23.934755], [1.679557, 4.442249, 31.894471], [1.678137, 4.441449, 39.863246], [4.456101, 3.853667, 24.939672], [4.441557, 3.844901, 32.992345], [4.436947, 3.850382, 40.958237], [4.609267, 3.687384, 0.166078], [0.739858, 0.247895, 26.483294], [0.711429, 0.299895, 34.437864], [0.728269, 0.304701, 42.39491], [2.091257, 3.099227, 26.484865], [2.053623, 3.061895, 34.437864], [2.040541, 3.067506, 42.394662], [1.135899, 1.664292, 29.007784], [1.085495, 1.680249, 36.981257], [1.096218, 1.661066, 44.964665], [3.905616, 1.120616, 27.811753], [3.847495, 1.082901, 35.883384], [3.867035, 1.091395, 43.825487], [1.68229, 4.422219, 29.038963], [1.679557, 4.442249, 36.981257], [1.674962, 4.429906, 44.962748], [4.460898, 3.867282, 27.859233], [4.441557, 3.844901, 35.883384], [4.43544, 3.853459, 43.835981], [5.15209, 5.559079, 22.387046], [4.81485, 5.224776, 30.442254], [4.815623, 5.225255, 38.426777], [4.858931, 5.260315, 46.356747], [3.500227, 2.457109, 30.444219], [3.473429, 2.463255, 38.426777], [3.44428, 2.484733, 46.330235], [0.129442, -0.025869, 24.505498], [0.001526, 0.000575, 32.443408], [0.005365, 0.001676, 40.40757], [2.706109, 2.753584, 24.522324], [2.763526, 2.762575, 32.443408], [2.759454, 2.763673, 40.410254], [2.835443, 2.782357, -0.060402], [0.023757, 0.000752, 28.449078], [0.001526, 0.000575, 36.432321], [0.02789, -0.004798, 44.363411], [2.806666, 2.777995, 28.453204], [2.763526, 2.762575, 36.432321], [2.748643, 2.759857, 44.376677], [2.934842, 5.228055, 26.39407], [2.866535, 5.216209, 34.437864], [2.883037, 5.215253, 42.396369], [5.478949, 2.444335, 26.396535], [5.422517, 2.454209, 34.437864], [5.41056, 2.453721, 42.39485], [2.910654, 0.216092, 22.47415], [2.658162, 0.309926, 30.457357], [2.660517, 0.308941, 38.426777], [2.667995, 0.323172, 46.408554], [0.133955, 3.072886, 30.43435], [0.104535, 3.070941, 38.426777], [0.083198, 3.061233, 46.399846]]}}, "run_times": ["r²SCAN relaxation of a strained layer in the DFT code, 4 runs (20 atoms): 38 to 98 s each on 16 vCPUs (AMD EPYC, Intel Xeon).", "r²SCAN bands and permittivity of a strained layer in the DFT code, 2 runs (20 atoms): 51 to 134 s each on 16 vCPUs (AMD EPYC).", "r²SCAN, HSE06, dielectric-dependent hybrid and spin–orbit levels of a strained layer in the DFT code, 2 runs (20 atoms): 94 to 193 s each on 16 vCPUs (AMD EPYC).", "r²SCAN relaxation of the superlattice (120 atoms): 444 s on 16 vCPUs (Intel Xeon)."]}